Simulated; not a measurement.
{"formula": "InF", "space_group": "Pbcm", "property": "band gap under pressure", "method": {"name": "r²SCAN+rVV10, from cells of slightly less and more volume with the shape and atoms relaxed, at 0 K", "program": "dft", "known_error": "In our tests of r²SCAN on nine mostly stiff crystals without moments, the gap's dE/d ln V was on average 1.0 eV from the measured one and its dE/dP 7 meV per GPa, though a soft crystal's error per GPa can be many times that."}, "notes": ["Its molecules, chains or layers are only weakly bound to one another, so the modulus, and any slope per GPa, is rough."], "caution": "The crystal's structure or ground state is in some doubt; see the notes after the results.", "structure": {"cell": {"a": 5.925, "b": 5.459, "c": 4.642}, "sites": [["In", "4d", 0.234, 0.0083, 0.25], ["F", "4d", 0.3887, 0.6107, 0.25]], "relaxed_in": "r²SCAN+rVV10", "starting_structure": "a calculated one, made by putting other elements into a structure from the Materials Project or the Crystallography Open Database and relaxing it with the learned potential PET-OMat"}, "values": {"gap_slope_with_pressure_meV_per_GPa": -230, "gap_slope_with_log_volume_eV": 4.72, "least_direct_gap_slope_with_log_volume_eV": 5.52, "hydrostatic_bulk_modulus_GPa": 20.5}, "ground_state": {"method": "r²SCAN+rVV10", "program": "dft", "energy_above_hull_meV_per_atom": 36, "band_gap_eV": 0.68, "magnetic_order": "none"}, "notes_on_the_results": {"notes": ["With 2% less and more volume (steps of 0.02 in ln V), and the shape and atoms relaxed, the pressure changes by +0.44 and −0.38 GPa, which is a bulk modulus of 20.5 GPa. Each 1% of volume changes a by 0.50%, b by 0.37% and c by 0.13%.", "The r²SCAN+rVV10 gap changes by −91 meV when squeezed and by +98 meV when stretched, so dE/d ln V is 4.72 eV and dE/dP is −230.2 meV per GPa.", "The least direct gap changes by −111 meV when squeezed and by +110 meV when stretched, so its dE/d ln V is 5.52 eV and its dE/dP is −269.6 meV per GPa.", "The remaining notes are on the crystal's structure and ground state.", "At its size, the gap in r²SCAN+rVV10 is typically 20 to 40% too narrow, by our tests, and can be under half the real one."]}, "run_times": {"this_property": ["r²SCAN+rVV10 relaxation in a fixed cell, 6 runs (8 atoms, 240 k-points): from 6 s (1 step) to 15 s (4 steps) on 16 vCPUs, summing to 57 s.", "r²SCAN+rVV10 single point with band energies, 3 runs (8 atoms, 160 k-points): from 20 s (bands at 56 k-points) to 21 s (bands at 59 k-points) on 4 vCPUs (Intel Xeon), summing to 61 s.", "Together these used 19 vCPU-minutes."]}}